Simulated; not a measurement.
{"formula": "Ba3Mo2O7", "space_group": "I4/mmm", "property": "a calculation that gave no result", "of": {"calculation": "spin-polarised G₀W₀", "settings": {"start": "r²SCAN"}}, "method": {"name": "spin-polarised G₀W₀, for the crystal as relaxed in r²SCAN+U (U = 2.7 eV on Mo)", "program": "VASP 6.6.1"}, "notes": ["The remaining notes are on the crystal's structure and ground state.", "The gap in r²SCAN+U may be too narrow, but a U on Mo or W can also open a gap in a crystal that is really a metal.", "r²SCAN+U can choose the wrong magnetic order, or give one to a crystal that really has none."], "caution": "The crystal's structure or ground state is in some doubt; see the notes after the results.", "structure": {"cell": {"a": 4.136, "c": 21.061}, "sites": [["Ba", "2a", 0, 0, 0], ["Ba", "4e", 0, 0, 0.1825], ["Mo", "4e", 0, 0, 0.4058], ["O", "2b", 0, 0, 0.5], ["O", "4e", 0, 0, 0.311], ["O", "8g", 0, 0.5, 0.0945]], "relaxed_in": "r²SCAN+U (U = 2.7 eV on Mo)", "starting_structure": "a calculated one, made by putting other elements into a structure from the Materials Project or the Crystallography Open Database and relaxing it with the learned potential PET-OMat"}, "ground_state": {"method": "r²SCAN+U", "program": "our DFT code", "energy_above_hull_meV_per_atom": 20, "magnetic_order": "antiferromagnetic", "kind_of_order_is_decided_in_this_method": false}, "notes_on_the_results": {"notes": ["In so large a cell the basis's effect is found with parallel spins, and with those r²SCAN+U left no gap.", "The remaining notes are on the crystal's structure and ground state.", "The crystal lies 20 meV per atom above another structure of this formula, one built by analogy in space group I4/mmm too, with much the same sites.", "The magnetic order is undecided, since a last start reached a state below the one that is given, and no other orders were tried there.", "Against the structure on which the magnetic orders were first compared, the lowest one's relaxation strains the crystal by up to 2.8% and shifts atoms by up to 0.06 Å.", "Relaxed from bonds that are long and short in turn from ion to ion, which the starting structure's symmetry forbids, the crystal reaches a state with opposed spins that lies 44 meV per Mo below the state that is given, with a gap of about 0.8 eV. That shifts atoms by up to 0.06 Å, and the gain includes any tilts or other moves that come with it. So it would distort, and the values are the undistorted crystal's."]}, "run_times": {"this_calculation": ["VASP, ground state for G₀W₀, unfinished, 2 runs (12 atoms, 9 k-points): 78 s to 3.2 min each on 16 vCPUs (AMD EPYC)."]}}